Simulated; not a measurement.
{"formula": "LiBH3", "space_group": "C2/m", "property": "Bader charges", "method": {"name": "r²SCAN, with Bader's analysis of the density", "program": "our DFT code", "known_error": "In our tests on over 100 crystals, our DFT code's and VASP's mean charges of an element differed by 0.01 e in the median, and by about 0.3 e at most, in perchlorates, where our DFT code's match a calculation with all the electrons."}, "notes": ["A Bader charge is not an oxidation state: in a salt it's usually smaller, and in an alloy it also counts how the atoms share the space.", "Our own script averages the atoms' charges, and gives any maximum of the density on a bond between two like atoms of a non-metal or metalloid to those atoms.", "The remaining notes are on the crystal's structure and ground state.", "The gap in r²SCAN is typically 20 to 30% too narrow, by our tests."], "values": {"mean_charges_e": {"Li": 0.91, "B": 1.18, "H": -0.69}, "mean_basin_volumes_Å3": {"Li": 3.5, "B": 5.7, "H": 9.0}}, "structure": {"cell": {"a": 7.299, "b": 4.285, "c": 4.851, "beta": 106.98}, "sites": [["Li", "4i", 0.1977, 0, 0.2194], ["B", "4i", 0.0914, 0, 0.6645], ["H", "4i", 0.2562, 0, 0.6482], ["H", "8j", 0.0805, 0.2285, 0.8134]], "relaxed_in": "r²SCAN", "starting_structure": "a calculated one from the Alexandria database"}, "ground_state": {"method": "r²SCAN", "program": "our DFT code", "energy_above_hull_meV_per_atom": 10, "magnetic_order": "none"}, "run_times": {"this_property": ["Our DFT code, r²SCAN single point with Bader charges (10 atoms, 567 k-points): 13 s on 4 vCPUs (Intel Xeon)."]}}